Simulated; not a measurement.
{"formula": "ScNbO4", "space_group": "Pnc2", "property": "electric field gradients and quadrupole couplings", "method": {"name": "r²SCAN", "program": "dft", "known_error": "In our tests on 74 crystals, 83 quadrupole couplings of various elements lay typically 10% from the measured ones, and within 25% four times in five, though small ones can be far off."}, "notes": ["The gradients are for atoms at rest. Vzz is the tensor's principal value of largest size. A coupling is the size of eQVzz/h, for the isotope's tabulated quadrupole moment Q (Stone, IAEA, INDC(NDS)-0833, 2021). A site's number counts its element's sites in the structure's order.", "The remaining notes are on the crystal's structure and ground state.", "In a wide-gap oxide of Ti, V, Nb, Ta, Mo or W, the gap in r²SCAN is typically 0 to 15% below the measured edge of absorption, by our tests."], "caution": "Some of these results are doubtful; see the notes after them.", "values": {"sites": {"Sc": {"Vzz_1e21_V_per_m2": -2.24, "asymmetry": 0.36, "isotope": "45Sc", "quadrupole_coupling_size_MHz": 11.9, "highest_NQR_line_MHz": 2.52}, "Nb": {"Vzz_1e21_V_per_m2": -10.6, "asymmetry": 0.94, "Vzz_axis": "at 90° to its shortest bond (to O)", "isotope": "93Nb", "quadrupole_coupling_size_MHz": 82.0, "highest_NQR_line_MHz": 12.6}, "O1": {"Vzz_1e21_V_per_m2": -2.59, "asymmetry": 0.92, "isotope": "17O", "quadrupole_coupling_size_MHz": 1.6, "highest_NQR_line_MHz": 0.429}, "O2": {"Vzz_1e21_V_per_m2": 2.31, "asymmetry": 0.25, "isotope": "17O", "quadrupole_coupling_size_MHz": 1.43, "highest_NQR_line_MHz": 0.424}}}, "structure": {"cell": {"a": 5.104, "b": 4.813, "c": 5.705}, "sites": [["Sc", "2a", 0, 0, 0], ["Nb", "2b", 0.5, 0, 0.3667], ["O", "4c", 0.189, 0.2115, 0.2853], ["O", "4c", 0.337, 0.7397, 0.5658]], "relaxed_in": "r²SCAN", "starting_structure": "a calculated one from the Alexandria database"}, "ground_state": {"method": "r²SCAN", "program": "dft", "energy_above_hull_meV_per_atom": 14, "magnetic_order": "none"}, "notes_on_the_results": {"notes": ["By Löwdin's projections, Nb's d orbitals hold 3.01 electrons, and dxy + dx²−y² − (dxz + dyz)/2 − dz² is −0.06, with z along the axis of Vzz. These counts move charge from anions to cations, so they compare only between sites with like neighbours, and to about 0.03 electron. A positive imbalance makes Vzz more positive, but uneven p orbitals, which aren't counted, often outweigh it.", "Where the asymmetry is near 1, Vzz's sign and axis say little.", "The remaining notes are on the crystal's structure and ground state.", "The crystal lies 14 meV per atom above another structure of this formula, one from the Materials Project in space group P2/c."]}, "run_times": {"this_property": ["r²SCAN single point with electric field gradients (12 atoms, 256 k-points): 18 s on 4 vCPUs (AMD EPYC).", "r²SCAN single point (12 atoms, 256 k-points): 22 s on 4 vCPUs (AMD EPYC).", "Together these used 2.7 vCPU-minutes."]}}